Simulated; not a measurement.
{"series": "On CoCl₂(10-14) with one added CoCl₂ unit, one Co atom takes one Br after another", "what_changes": "their number", "about": "These values are gathered from the members' own records, and the series may have further members that aren't given here. A pair of members is compared in the methods that have both. The methods disagree on it if two put it in opposite orders, each by more than any stated margin, and it's otherwise too close to tell if one is within that margin. Signs are counted likewise. A percentage is null where the mean size is within the margin. Agreement between methods doesn't show that they're right.", "quantities": [{"quantity": "the energy to take up the last ligand from its acid, in eV", "methods_and_checks": ["A model of a step in thermal atomic layer etching. Materials and reagents are varied systematically, so this pair needn't be a known or workable etch. Each value is the energy of its equation's right side less the left, so a large positive one is a very unfavourable step. What isn't in square brackets is a gas. Each gas is the one written molecule, though some would condense or form dimers, as those of Al and Ga do strongly. Plane-wave PAW DFT, with no zero-point terms. Learned potentials proposed the structures, r²SCAN+rVV10 converged them, and any other method is a single point on those. RPBE has no dispersion term, so can put a state that dispersion binds, as it does a large adsorbed molecule, far too high. This sort missed our check against the temperatures at which chlorosilanes and TiCl₄ begin to etch fluoride powders, which tests only an order. Over 17 cases, the energy of an atom's whole removal from one flat face in r²SCAN+rVV10 put 28 of 38 like pairs (74%) in the measured order, where the mark was 75% and chance gives 50%. Those cases rest on seven slabs, and no other ligand or sort of surface was tested. With two or more ligands on the atom, one search alone can miss a far lower form. "], "members": [{"member": "1", "note": "[surface] + HBr → [Co with 1 Br] + HCl. It starts from a rebuilt surface, 0.15 eV below the prepared one in r²SCAN+rVV10, in which the Co atom has moved 2.9 Å and has 4 Cl as neighbours. HSE06-D3(BJ) and rev-vdW-DF2 are less sure here.", "r²SCAN+rVV10": -0.17, "HSE06-D3(BJ)": -0.22, "rev-vdW-DF2": -0.19, "RPBE": -0.14, "ωB97M-V": -0.16}, {"member": "2", "note": "[Co with 1 Br] + HBr → [Co with 2 Br] + HCl. It starts from a rebuilt surface, 0.15 eV below the prepared one in r²SCAN+rVV10, in which the Co atom has moved 2.9 Å and has 4 Cl as neighbours. With 2 Br, the Co atom has moved 3.5 Å from its place in the rebuilt surface. HSE06-D3(BJ) and rev-vdW-DF2 are less sure here.", "r²SCAN+rVV10": -0.12, "HSE06-D3(BJ)": -0.15, "rev-vdW-DF2": -0.13, "RPBE": -0.12}], "agreement": {"margin": 0.03, "all methods but RPBE": {"on_each_member's_sign": {"agree": 2, "disagree": 0}, "on_each_pair's_order": {"agree": 1, "disagree": 0}}, "all methods": {"on_each_member's_sign": {"agree": 2, "disagree": 0}, "on_each_pair's_order": {"agree": 0, "disagree": 0, "too_close_to_tell": 1}}, "HSE06-D3(BJ) against r²SCAN+rVV10": {"on_each_member's_sign": {"agree": 2, "disagree": 0}, "on_each_pair's_order": {"agree": 1, "disagree": 0}, "mean_difference": -0.04, "mean_absolute_difference_as_percent_of_the_mean_size": 27.6, "mean_absolute_difference_in_changes_between_members_as_percent_of_their_mean_size": 40.0}, "rev-vdW-DF2 against r²SCAN+rVV10": {"on_each_member's_sign": {"agree": 2, "disagree": 0}, "on_each_pair's_order": {"agree": 1, "disagree": 0}, "mean_difference": -0.015, "mean_absolute_difference_as_percent_of_the_mean_size": 10.3, "mean_absolute_difference_in_changes_between_members_as_percent_of_their_mean_size": 20.0}, "RPBE against r²SCAN+rVV10": {"on_each_member's_sign": {"agree": 2, "disagree": 0}, "on_each_pair's_order": {"agree": 0, "disagree": 0, "too_close_to_tell": 1}, "mean_difference": 0.015, "mean_absolute_difference_as_percent_of_the_mean_size": 10.3, "mean_absolute_difference_in_changes_between_members_as_percent_of_their_mean_size": 60.0}}}, {"quantity": "the energy for the atom to leave with its ligands, in eV", "methods_and_checks": ["A model of a step in thermal atomic layer etching. Materials and reagents are varied systematically, so this pair needn't be a known or workable etch. Each value is the energy of its equation's right side less the left, so a large positive one is a very unfavourable step. What isn't in square brackets is a gas. Each gas is the one written molecule, though some would condense or form dimers, as those of Al and Ga do strongly. Plane-wave PAW DFT, with no zero-point terms. Learned potentials proposed the structures, r²SCAN+rVV10 converged them, and any other method is a single point on those. RPBE has no dispersion term, so can put a state that dispersion binds, as it does a large adsorbed molecule, far too high. This sort missed our check against the temperatures at which chlorosilanes and TiCl₄ begin to etch fluoride powders, which tests only an order. Over 17 cases, the energy of an atom's whole removal from one flat face in r²SCAN+rVV10 put 28 of 38 like pairs (74%) in the measured order, where the mark was 75% and chance gives 50%. Those cases rest on seven slabs, and no other ligand or sort of surface was tested. With two or more ligands on the atom, one search alone can miss a far lower form. "], "members": [{"member": "1", "note": "[Co with 1 Br] → [vacancy] + CoClBr. It starts from a rebuilt surface, 0.15 eV below the prepared one in r²SCAN+rVV10, in which the Co atom has moved 2.9 Å and has 4 Cl as neighbours. HSE06-D3(BJ) and rev-vdW-DF2 are less sure here.", "r²SCAN+rVV10": 1.59, "HSE06-D3(BJ)": 1.45, "rev-vdW-DF2": 1.5, "RPBE": 0.37, "ωB97M-V": 1.37}, {"member": "2", "note": "[Co with 2 Br] → [vacancy] + CoBr₂. It starts from a rebuilt surface, 0.15 eV below the prepared one in r²SCAN+rVV10, in which the Co atom has moved 2.9 Å and has 4 Cl as neighbours. With 2 Br, the Co atom has moved 3.5 Å from its place in the rebuilt surface. HSE06-D3(BJ) and rev-vdW-DF2 are less sure here.", "r²SCAN+rVV10": 1.58, "HSE06-D3(BJ)": 1.46, "rev-vdW-DF2": 1.49, "RPBE": 0.35}], "agreement": {"margin": 0.03, "all methods but RPBE": {"on_each_member's_sign": {"agree": 2, "disagree": 0}, "on_each_pair's_order": {"agree": 0, "disagree": 0, "too_close_to_tell": 1}}, "all methods": {"on_each_member's_sign": {"agree": 2, "disagree": 0}, "on_each_pair's_order": {"agree": 0, "disagree": 0, "too_close_to_tell": 1}}, "HSE06-D3(BJ) against r²SCAN+rVV10": {"on_each_member's_sign": {"agree": 2, "disagree": 0}, "on_each_pair's_order": {"agree": 0, "disagree": 0, "too_close_to_tell": 1}, "mean_difference": -0.13, "mean_absolute_difference_as_percent_of_the_mean_size": 8.2, "mean_absolute_difference_in_changes_between_members_as_percent_of_their_mean_size": null}, "rev-vdW-DF2 against r²SCAN+rVV10": {"on_each_member's_sign": {"agree": 2, "disagree": 0}, "on_each_pair's_order": {"agree": 0, "disagree": 0, "too_close_to_tell": 1}, "mean_difference": -0.09, "mean_absolute_difference_as_percent_of_the_mean_size": 5.7, "mean_absolute_difference_in_changes_between_members_as_percent_of_their_mean_size": null}, "RPBE against r²SCAN+rVV10": {"on_each_member's_sign": {"agree": 2, "disagree": 0}, "on_each_pair's_order": {"agree": 0, "disagree": 0, "too_close_to_tell": 1}, "mean_difference": -1.23, "mean_absolute_difference_as_percent_of_the_mean_size": 77.3, "mean_absolute_difference_in_changes_between_members_as_percent_of_their_mean_size": null}}}, {"quantity": "the energy of the whole removal from this site, in eV", "methods_and_checks": ["A model of a step in thermal atomic layer etching. Materials and reagents are varied systematically, so this pair needn't be a known or workable etch. Each value is the energy of its equation's right side less the left, so a large positive one is a very unfavourable step. What isn't in square brackets is a gas. Each gas is the one written molecule, though some would condense or form dimers, as those of Al and Ga do strongly. Plane-wave PAW DFT, with no zero-point terms. Learned potentials proposed the structures, r²SCAN+rVV10 converged them, and any other method is a single point on those. RPBE has no dispersion term, so can put a state that dispersion binds, as it does a large adsorbed molecule, far too high. This sort missed our check against the temperatures at which chlorosilanes and TiCl₄ begin to etch fluoride powders, which tests only an order. Over 17 cases, the energy of an atom's whole removal from one flat face in r²SCAN+rVV10 put 28 of 38 like pairs (74%) in the measured order, where the mark was 75% and chance gives 50%. Those cases rest on seven slabs, and no other ligand or sort of surface was tested. With two or more ligands on the atom, one search alone can miss a far lower form. "], "members": [{"member": "1", "note": "[surface] + HBr → [vacancy] + CoClBr + HCl. It starts from a rebuilt surface, 0.15 eV below the prepared one in r²SCAN+rVV10, in which the Co atom has moved 2.9 Å and has 4 Cl as neighbours. HSE06-D3(BJ) and rev-vdW-DF2 are less sure here.", "r²SCAN+rVV10": 1.43, "HSE06-D3(BJ)": 1.24, "rev-vdW-DF2": 1.31, "RPBE": 0.23, "ωB97M-V": 1.2}, {"member": "2", "note": "[surface] + 2 HBr → [vacancy] + CoBr₂ + 2 HCl. It starts from a rebuilt surface, 0.15 eV below the prepared one in r²SCAN+rVV10, in which the Co atom has moved 2.9 Å and has 4 Cl as neighbours. HSE06-D3(BJ) and rev-vdW-DF2 are less sure here.", "r²SCAN+rVV10": 1.29, "HSE06-D3(BJ)": 1.08, "rev-vdW-DF2": 1.17, "RPBE": 0.08, "ωB97M-V": 1.07}], "agreement": {"margin": 0.03, "all methods but RPBE": {"on_each_member's_sign": {"agree": 2, "disagree": 0}, "on_each_pair's_order": {"agree": 1, "disagree": 0}}, "all methods": {"on_each_member's_sign": {"agree": 2, "disagree": 0}, "on_each_pair's_order": {"agree": 1, "disagree": 0}}, "HSE06-D3(BJ) against r²SCAN+rVV10": {"on_each_member's_sign": {"agree": 2, "disagree": 0}, "on_each_pair's_order": {"agree": 1, "disagree": 0}, "mean_difference": -0.2, "mean_absolute_difference_as_percent_of_the_mean_size": 14.7, "mean_absolute_difference_in_changes_between_members_as_percent_of_their_mean_size": 14.3}, "rev-vdW-DF2 against r²SCAN+rVV10": {"on_each_member's_sign": {"agree": 2, "disagree": 0}, "on_each_pair's_order": {"agree": 1, "disagree": 0}, "mean_difference": -0.12, "mean_absolute_difference_as_percent_of_the_mean_size": 8.8, "mean_absolute_difference_in_changes_between_members_as_percent_of_their_mean_size": 0.0}, "ωB97M-V against r²SCAN+rVV10": {"on_each_member's_sign": {"agree": 2, "disagree": 0}, "on_each_pair's_order": {"agree": 1, "disagree": 0}, "mean_difference": -0.225, "mean_absolute_difference_as_percent_of_the_mean_size": 16.5, "mean_absolute_difference_in_changes_between_members_as_percent_of_their_mean_size": 7.1}, "RPBE against r²SCAN+rVV10": {"on_each_member's_sign": {"agree": 2, "disagree": 0}, "on_each_pair's_order": {"agree": 1, "disagree": 0}, "mean_difference": -1.21, "mean_absolute_difference_as_percent_of_the_mean_size": 88.6, "mean_absolute_difference_in_changes_between_members_as_percent_of_their_mean_size": 7.1}}}, {"quantity": "the energy of the whole removal from the bulk crystal, in eV", "methods_and_checks": ["A model of a step in thermal atomic layer etching. Materials and reagents are varied systematically, so this pair needn't be a known or workable etch. Each value is the energy of its equation's right side less the left, so a large positive one is a very unfavourable step. What isn't in square brackets is a gas. Each gas is the one written molecule, though some would condense or form dimers, as those of Al and Ga do strongly. Plane-wave PAW DFT, with no zero-point terms. Learned potentials proposed the structures, r²SCAN+rVV10 converged them, and any other method is a single point on those. RPBE has no dispersion term, so can put a state that dispersion binds, as it does a large adsorbed molecule, far too high. This sort missed our check against the temperatures at which chlorosilanes and TiCl₄ begin to etch fluoride powders, which tests only an order. Over 17 cases, the energy of an atom's whole removal from one flat face in r²SCAN+rVV10 put 28 of 38 like pairs (74%) in the measured order, where the mark was 75% and chance gives 50%. Those cases rest on seven slabs, and no other ligand or sort of surface was tested. With two or more ligands on the atom, one search alone can miss a far lower form. "], "members": [{"member": "1", "note": "[Co's share of the crystal] + HBr → CoClBr + HCl.", "r²SCAN+rVV10": 2.17, "HSE06-D3(BJ)": 2.21, "rev-vdW-DF2": 1.76, "RPBE": 0.63, "ωB97M-V": 2.25}, {"member": "2", "note": "[Co's share of the crystal] + 2 HBr → CoBr₂ + 2 HCl.", "r²SCAN+rVV10": 2.03, "HSE06-D3(BJ)": 2.06, "rev-vdW-DF2": 1.62, "RPBE": 0.48, "ωB97M-V": 2.12}], "agreement": {"margin": 0.03, "all methods but RPBE": {"on_each_member's_sign": {"agree": 2, "disagree": 0}, "on_each_pair's_order": {"agree": 1, "disagree": 0}}, "all methods": {"on_each_member's_sign": {"agree": 2, "disagree": 0}, "on_each_pair's_order": {"agree": 1, "disagree": 0}}, "HSE06-D3(BJ) against r²SCAN+rVV10": {"on_each_member's_sign": {"agree": 2, "disagree": 0}, "on_each_pair's_order": {"agree": 1, "disagree": 0}, "mean_difference": 0.035, "mean_absolute_difference_as_percent_of_the_mean_size": 1.7, "mean_absolute_difference_in_changes_between_members_as_percent_of_their_mean_size": 7.1}, "rev-vdW-DF2 against r²SCAN+rVV10": {"on_each_member's_sign": {"agree": 2, "disagree": 0}, "on_each_pair's_order": {"agree": 1, "disagree": 0}, "mean_difference": -0.41, "mean_absolute_difference_as_percent_of_the_mean_size": 19.5, "mean_absolute_difference_in_changes_between_members_as_percent_of_their_mean_size": 0.0}, "ωB97M-V against r²SCAN+rVV10": {"on_each_member's_sign": {"agree": 2, "disagree": 0}, "on_each_pair's_order": {"agree": 1, "disagree": 0}, "mean_difference": 0.085, "mean_absolute_difference_as_percent_of_the_mean_size": 4.0, "mean_absolute_difference_in_changes_between_members_as_percent_of_their_mean_size": 7.1}, "RPBE against r²SCAN+rVV10": {"on_each_member's_sign": {"agree": 2, "disagree": 0}, "on_each_pair's_order": {"agree": 1, "disagree": 0}, "mean_difference": -1.54, "mean_absolute_difference_as_percent_of_the_mean_size": 73.6, "mean_absolute_difference_in_changes_between_members_as_percent_of_their_mean_size": 7.1}}}]}